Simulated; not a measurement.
{"formula": "Y8SnGe5", "space_group": "I-4", "property": "relaxed structure and formation energy", "method": {"name": "r²SCAN", "program": "dft", "known_error": "On alloys and other crystals with few anions or none in our tests, it missed measured formation enthalpies by 0.05 eV per atom and volumes by 1.5% on average. Its competing phases and elements may have used any of our builds. Put on one zero, their energies agreed within 0.13 meV per atom in nine of ten, but about one magnetic run in fifty ended in another state."}, "notes": ["A learned potential took the relaxation's first steps, and DFT finished it. No distortion of lower symmetry was looked for, except any that an order of spins or orbitals brings, so the crystal may be unstable against one.", "The values with spin–orbit coupling rest on a further run, with no atom moved. All the others leave it out.", "The hull is built from a list of measured and predicted phases of these elements, in the same method. Most of those were relaxed by a learned potential and then loosely by DFT, which in a few left the potential's cell as it was.", "In our tests the cohesive energies of 22 transition metals missed by 0.4 eV per atom on average, and a compound carries its elements' errors in proportion.", "The states at the Fermi level are averaged over about 0.1 eV.", "A label such as Y1 counts that element's sites, in the structure's order.", "The formation energy is relative to hcp Y (ferromagnetic in r²SCAN, unlike the real metal; the moments lower that metal by about 40 meV per Y atom), grey Sn and diamond Ge.", "Our list of phases has no other structure of this formula, so none was compared.", "r²SCAN puts grey tin, the reference for Sn, about 0.1 eV per atom too far below white tin, the metal (against the real difference in Mehl et al., arXiv:2010.07168). So a metal's formation energy can be about 0.1 eV too high for each Sn atom, as our fit to measured intermetallics also finds, with a wide scatter. That changes its energy above the hull only where elemental Sn is a competing phase."], "structure": {"cell": {"a": 8.949, "c": 8.886}, "sites": [["Y", "8g", 0.0632, 0.1875, 0.3127], ["Y", "8g", 0.0682, 0.3235, 0.9379], ["Sn", "2a", 0, 0, 0], ["Ge", "2c", 0, 0.5, 0.25], ["Ge", "8g", 0.1263, 0.2508, 0.6254]], "relaxed_in": "r²SCAN", "before_relaxation": {"source": "a calculated one from the Alexandria database", "space_group": "I-4", "cell": {"a": 8.966, "c": 8.897}, "sites": [["Y", "8g", 0.0642, 0.1868, 0.3125], ["Y", "8g", 0.0685, 0.3245, 0.9389], ["Sn", "2a", 0, 0, 0], ["Ge", "2c", 0, 0.5, 0.25], ["Ge", "8g", 0.1271, 0.2506, 0.6258]]}}, "values": {"formation_energy_eV_per_atom": -0.979, "energy_above_hull_meV_per_atom": 12, "cohesive_energy_eV_per_atom": 4.95, "band_gap_eV": 0.0, "states_at_fermi_level_per_eV_per_atom": 0.07, "unenhanced_sommerfeld_coefficient_mJ_per_K2_per_mol_of_atoms": 0.16, "density_g_per_cm3": 5.57, "volume_Å3_per_atom": 25.42, "magnetic_order": "none", "formation_energy_with_spin_orbit_eV_per_atom": -0.981, "band_gap_with_spin_orbit_eV": 0.0, "states_at_fermi_level_with_spin_orbit_per_eV_per_atom": 0.06, "dimensions_of_bonding": 3, "is_polar": false, "nearest_neighbours_Å": {"Y–Ge": 2.89, "Y–Sn": 3.01}, "neighbours": {"Y1": "5 Ge (3 at 2.89 to 2.92 and 2 at 3.29 to 3.32 Å), 1 Sn at 3.29 Å and 3 Y (1 at 3.48, 1 at 3.54 and 1 at 3.55 Å)", "Y2": "5 Ge at 2.90 to 3.27 Å, 1 Sn at 3.01 Å and 3 Y (1 at 3.39, 1 at 3.48 and 1 at 3.55 Å)", "Sn": "8 Y (4 at 3.01 and 4 at 3.29 Å)", "Ge1": "8 Y (4 at 2.91 and 4 at 3.25 Å)", "Ge2": "8 Y at 2.89 to 3.32 Å"}, "lowest_mixture_of_other_formulas": [{"formula": "Y4Ge3", "space_group": "I-43d", "share_of_atoms": 0.833, "formation_energy_eV_per_atom": -1.013, "structure_is_by_analogy": true}, {"formula": "Y4Sn3", "space_group": "I-43d", "share_of_atoms": 0.167, "formation_energy_eV_per_atom": -0.887, "structure_is_by_analogy": true}], "energy_above_that_mixture_meV_per_atom": 12}, "notes_on_the_results": {"notes": ["The relaxed crystal is itself among the listed phases, one from Alexandria.", "No lower state came from starting with parallel spins.", "It has no gap, as the valence and conduction bands overlap, by at least 0.30 eV.", "With spin–orbit coupling it has no gap, as the valence and conduction bands overlap by at least 0.27 eV. Without it there is none, as they overlap by at least 0.30 eV. The two overlaps come from different k-points, so a change in them needn't all be the coupling's."]}, "run_times": {"relaxation_and_ground_state": ["The learned potential PET-MAD, first guess at the structure, which DFT may not use (14 atoms): 9 s on 4 vCPUs (AMD EPYC).", "r²SCAN single point, 2 runs (14 atoms): 15 s (96 k-points, light settings) and 22 s (3×3×3 k-mesh, spin-polarised) on 4 vCPUs (AMD EPYC).", "r²SCAN single point, 3 runs (14 atoms): from 7 s (96 k-points, spin-polarised, light settings) to 14 s (256 k-points) on 16 vCPUs (AMD EPYC), summing to 32 s.", "r²SCAN relaxation (14 atoms, 108 k-points, 4 steps): 16 s on 16 vCPUs (AMD EPYC).", "r²SCAN single point with band energies, 2 runs (14 atoms, 5×5×5 k-mesh): 20 s (bands at 87 k-points) and 23 s (bands at 283 k-points) on 16 vCPUs (AMD EPYC).", "r²SCAN single point with band energies (14 atoms, 5×5×5 k-mesh, bands at 13 k-points): 27 s on 4 vCPUs (AMD EPYC).", "r²SCAN single point with density of states (14 atoms, 4×4×4 k-mesh, 8×8×8 k-mesh for the density of states): 13 s on 16 vCPUs (AMD EPYC).", "r²SCAN+SOC single point with density of states (14 atoms, 4×4×4 k-mesh, 8×8×8 k-mesh for the density of states): 57 s on 16 vCPUs (AMD EPYC).", "r²SCAN+SOC single point with band energies (14 atoms, 4×4×4 k-mesh, bands at 11 k-points): 24 s on 16 vCPUs (AMD EPYC).", "Together these used 54 vCPU-minutes."]}}